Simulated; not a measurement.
{"formula": "Cs2SiCl5F", "space_group": "I4mm", "property": "relaxed structure and formation energy", "method": {"name": "r²SCAN+rVV10", "program": "dft"}, "notes": ["A learned potential took the relaxation's first steps, and DFT finished it. No distortion of lower symmetry was looked for, except any that an order of spins or orbitals brings, so the crystal may be unstable against one.", "The hull is built from a list of measured and predicted phases of these elements, in the same method. Most of those were relaxed by a learned potential and then loosely by DFT, which in a few left the potential's cell as it was.", "A label such as Cl1 counts that element's sites, in the structure's order.", "The formation energy is relative to bcc Cs, diamond Si, Cl₂ molecules and F₂ molecules.", "Our list of phases has no other structure of this formula, so none was compared.", "The gap of a halide in r²SCAN+rVV10 is typically 25 to 35% too narrow, by our tests."], "structure": {"cell": {"a": 7.054, "c": 10.05}, "sites": [["Cs", "4b", 0, 0.5, 0], ["Si", "2a", 0, 0, 0.2474], ["Cl", "2a", 0, 0, 0.4698], ["Cl", "8c", 0.2247, 0.2247, 0.2484], ["F", "2a", 0, 0, 0.0832]], "relaxed_in": "r²SCAN+rVV10", "before_relaxation": {"source": "a calculated one from the Alexandria database", "space_group": "I4mm", "cell": {"a": 7.304, "c": 10.442}, "sites": [["Cs", "4b", 0, 0.5, 0], ["Si", "2a", 0, 0, 0.2486], ["Cl", "2a", 0, 0, 0.4627], ["Cl", "8c", 0.2184, 0.2184, 0.2481], ["F", "2a", 0, 0, 0.0878]]}}, "values": {"formation_energy_eV_per_atom": -2.144, "energy_above_hull_meV_per_atom": 9, "cohesive_energy_eV_per_atom": 3.68, "band_gap_eV": 4.16, "gap_is_direct": true, "least_direct_gap_eV": 4.16, "density_g_per_cm3": 3.26, "volume_Å3_per_atom": 27.78, "magnetic_order": "none", "dimensions_of_bonding": 3, "is_polar": true, "nearest_neighbours_Å": {"Si–F": 1.65, "Si–Cl": 2.24, "Cs–Cl": 3.54}, "neighbours": {"Cs": "10 Cl (6 at 3.54 and 4 at 3.56 Å) and 2 F at 3.62 Å [distorted CsCl₁₀F₂ cuboctahedron]", "Si": "1 F at 1.65 Å and 5 Cl at 2.24 Å [SiFCl₅ octahedron]", "Cl1": "1 Si at 2.24 Å and 4 Cs at 3.54 Å", "Cl2": "1 Si at 2.24 Å and 4 Cs (2 at 3.54 and 2 at 3.56 Å)", "F": "1 Si at 1.65 Å and 4 Cs at 3.62 Å"}, "lowest_mixture_of_other_formulas": [{"formula": "Cs2SiCl6", "space_group": "Fm-3m", "share_of_atoms": 0.833, "formation_energy_eV_per_atom": -1.889, "structure_is_by_analogy": true}, {"formula": "Cs2SiF6", "space_group": "Fm-3m", "share_of_atoms": 0.167, "formation_energy_eV_per_atom": -3.475, "structure_is_from": "the Materials Project"}], "energy_above_that_mixture_meV_per_atom": 9}, "notes_on_the_results": {"notes": ["No moments survive from a start with parallel spins.", "The band gap is direct, at Γ."], "on_the_method": {"known_error": "On compounds with a large volume per atom in our tests, it missed measured formation enthalpies by 0.06 eV per atom and volumes by 1.7% on average. Its competing phases and elements may have used any of our builds. Put on one zero, their energies agreed within 0.13 meV per atom in nine of ten, but about one magnetic run in fifty ended in another state."}}, "run_times": {"relaxation_and_ground_state": ["The learned potential PET-MAD, first guess at the structure, which DFT may not use (9 atoms): 15 s on 4 vCPUs (Intel Xeon).", "r²SCAN+rVV10 single point, 2 runs (9 atoms): 12 s (144 k-points) and 31 s (75 k-points, spin-polarised) on 4 vCPUs (Intel Xeon).", "r²SCAN+rVV10 relaxation (9 atoms, 75 k-points, 5 steps): 15 s on 4 vCPUs (Intel Xeon).", "r²SCAN+rVV10 single point with band energies, 2 runs (9 atoms, 75 k-points): 18 s (bands at 42 k-points) and 26 s (bands at 8 k-points) on 4 vCPUs (Intel Xeon).", "Together these used 7.8 vCPU-minutes."]}}